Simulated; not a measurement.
{"formula": "Cu3TaSe3S", "space_group": "R3m", "property": "vacancy", "of": {"defect": "Ta vacancy", "charge": 0}, "method": {"name": "r²SCAN supercell, relaxed in a fixed cell", "program": "dft", "known_error": "In 25 pure metals the vacancy's energy was 0.3 eV from the measured one on average and up to 1.1 eV off, and five vacancies other than O's in compounds with a gap were 0.2 to 1.1 eV too low; no alloy or metallic compound was checked, and of magnetic compounds only two oxides, whose O vacancies were 0.3 and 0.9 eV too high."}, "notes": ["It is in a supercell of 64 atoms that repeats every 11.2 Å.", "In the compound the chemical potential of Ta is at most its element's, and wherever it is lower, the vacancy costs less by as much.", "Only the neutral defect was calculated, though in a crystal with a gap a charged one may cost less.", "The values leave out spin–orbit coupling.", "The remaining notes are on the crystal's structure and ground state.", "r²SCAN puts Cu's and Ag's filled d levels too high, so such a compound's gap is typically 0.6 to 1.1 eV too narrow, and can close."], "values": {"formation_energy_with_its_atom_put_in_its_element_eV": 5.64, "the_same_with_no_atom_moved_eV": 6.39, "element_as": "bcc Ta (space group Im-3m)", "change_of_net_moment_muB": 1.0}, "structure": {"cell": {"a": 7.89, "c": 9.894}, "sites": [["Cu", "9b", 0.1637, 0.8363, 0], ["Ta", "3a", 0, 0, 0.1703], ["Se", "9b", 0.1689, 0.8311, 0.25], ["S", "3a", 0, 0, 0.9368]], "relaxed_in": "r²SCAN", "starting_structure": "a calculated one from the Materials Project"}, "ground_state": {"method": "r²SCAN", "program": "dft", "energy_above_hull_meV_per_atom": 0, "magnetic_order": "none"}, "notes_on_the_results": {"notes": ["Relaxing moves the nearest atoms: 1 S by 0.06 Å inwards; 3 Se by 0.16 Å inwards.", "The crystal's gap in r²SCAN is 1.82 eV, and the vacancy leaves 5.0 empty states in it, about 0.4 eV above the valence band. Its filled levels lie up to about 0.3 eV above the valence band.", "A learned potential (PET-OMat) gave DFT its first guess, and found no other low minimum by pushing the atoms around this vacancy. Five further starting structures for DFT had a new bond or two between the vacancy's anions, or one anion moved into the empty site. Those gave no clearly lower form. Also relaxed: the same site from a starting structure with bonded anions, 0.24 eV higher (its largest move is Se's 0.85 Å and its shortest new contact is Se–Se at 2.55 Å); the same site from a starting structure with bonded anions, 0.37 eV higher (its largest move is Se's 0.90 Å and its shortest new contact is S–Se at 2.37 Å). A hybrid might put the form with bonded anions lowest, since a functional without exact exchange favours holes that are spread out. HSE with 34.5% exact exchange and spin–orbit coupling puts the Te–Te pair of CdTe's Cd vacancy 0.52 eV under the tetrahedral form (Kavanagh et al., arXiv:2103.00984)."]}, "run_times": {"this_property": ["The learned potential PET-OMat, relaxations of a supercell with a vacancy (63 atoms, 1 defect position): 37 s on 16 vCPUs (AMD EPYC).", "r²SCAN relaxation in a fixed cell, 13 runs (4 k-points): from 19 s (63 atoms, 5 steps) to 81 s (63 atoms, 11 steps) on 16 vCPUs (AMD EPYC), summing to 11 min.", "r²SCAN single point, 18 runs (63 atoms, spin-polarised): from 24 s to 89 s (both of those: 4 k-points) on 16 vCPUs (AMD EPYC), summing to 14 min.", "r²SCAN single point (8 atoms, 6×6×6 k-mesh): 17 s on 4 vCPUs (AMD EPYC).", "Together these used 6.8 vCPU-hours.", "Its runs, timed or not, include those on the perfect crystal, but not any shared ones behind its element's energy."]}}